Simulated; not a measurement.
{"formula": "NaPuAsO", "space_group": "P4/nmm", "property": "band gap", "method": {"name": "HSE06, without phonons or spin–orbit coupling", "program": "dft", "known_error": "In our tests HSE06 left no gap in two magnets that are measured to have one of about 1 eV or more."}, "notes": ["The calculation keeps the crystal's symmetry, so it could miss a gap that needs orbitals or charges to order, or atoms to pair.", "The remaining notes are on the crystal's structure and ground state.", "A partly filled 5f shell has several states in r²SCAN, and a calculation can end in one that is up to 0.1 eV per atom above the lowest, with another gap and another ranking of the magnetic orders. In our tests, r²SCAN's volumes for metals with moments on plutonium ran from 6% too small to 10% too large.", "The ground state's moments on plutonium are the spins alone, without the orbital moments that spin–orbit coupling brings. The real moments on plutonium, and their order, may be quite different, and in many such metals they vanish.", "DFT can miss strong correlation in the 5f bands of plutonium, so the real states at the Fermi level may be quite different.", "r²SCAN can give a metal moments that are too large, or that the real one lacks, and can choose the wrong order."], "caution": "The crystal's structure or ground state is in some doubt; see the notes after the results.", "structure": {"origin_choice": 2, "cell": {"a": 3.951, "c": 9.709}, "sites": [["Na", "2a", 0.75, 0.25, 0], ["Pu", "2c", 0.25, 0.25, 0.3737], ["As", "2c", 0.25, 0.25, 0.7815], ["O", "2b", 0.75, 0.25, 0.5]], "relaxed_in": "r²SCAN", "starting_structure": "a calculated one from the Open Quantum Materials Database"}, "values": {"band_gap_eV": 0.0}, "ground_state": {"method": "r²SCAN", "program": "dft", "energy_above_hull_meV_per_atom": 102, "band_gap_eV": 0.0, "band_gap_with_spin_orbit_eV": 0.0, "magnetic_order": "ferromagnetic", "kind_of_order_is_decided_in_this_method": false}, "notes_on_the_results": {"notes": ["It isn't counted as a half-metal in HSE06: the minority spin has a gap of 2.36 eV, but the Fermi level lies at or beyond its lower edge.", "The remaining notes are on the crystal's structure and ground state.", "A distortion to a lower symmetry strains the crystal by up to 0.6% and shifts atoms by up to 0.06 Å, which is averaged out in the structure that is given.", "Spin–orbit coupling takes the ground state's density of states at the Fermi level from 0.43 to 0.53 per eV per atom."]}, "run_times": {"this_property": ["HSE06 single point with band energies, 3 runs (8 atoms, 96 k-points, bands at 6 k-points, spin-polarised): 14 to 30 min each on 16 vCPUs (Intel Xeon), summing to 72 min.", "PBEsol+U single point, 4 runs (8 atoms, 18 k-points, spin-polarised): 10 to 66 s each on 4 vCPUs (Intel Xeon), summing to 1.9 min.", "PBEsol+U search for the lowest filling of the orbitals (8 atoms, 18 k-points, spin-polarised, light settings): 3.3 min on 4 vCPUs (Intel Xeon).", "HSE06 single point with band energies, with its SCF unconverged, 3 runs (8 atoms, 96 k-points, bands at 6 k-points, spin-polarised): 59 s to 2.2 min each on 16 vCPUs (Intel Xeon), summing to 4.3 min.", "Together these used 21 vCPU-hours."]}}